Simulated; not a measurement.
{"formula": "ScTaPt2", "space_group": "Amm2", "property": "orbital make-up of the electronic states", "method": {"name": "r²SCAN, with Löwdin's projections of the states", "program": "our DFT code", "known_error": "In our tests on 61 crystals, our DFT code and VASP agreed within 0.05 eV on a centre and 1 point on a share nine times in ten, but another choice of orbitals often changes a share by 10 to 60% of itself, and typically moves a centre by 0.1 eV, or by 0.3 for an early metal's d and 0.7 for a metal's p."}, "notes": ["Our DFT code projects the states on free atoms' orbitals, made orthogonal by Löwdin's method, and our own script averages over energy, so counts and shares are approximate.", "A shell's centre is the mean energy of the middle 80% of its filled states, over all its element's atoms, and its marks are the means around their 10% and 90% points. Its count includes its share of the bonds, so a formally empty shell has one too.", "Energies are from the Fermi level, and states are counted down to −12 eV, or −17 for Sc 3d and Ta 5d. A shell may have gaps between its marks, so its centre is a mean and needn't be a level. Weight in a distant band can pull a mark far out, and the centre too.", "Densities of states are of both spins, and are converged to about 5%, except beside narrow peaks and in dips. Those at the Fermi level are averaged over about 0.1 eV, so beside a steep edge they take in its tail.", "The rest of the states lies in shells that aren't named, such as most elements' outer s, or in no orbital, as between the atoms. Most metals' empty p shells aren't projected on, so their neighbours' counts and shares take in part of that weight.", "The d shell of Sc is wide enough to take in part of the neighbours' states, so its weight in the filled states and at the Fermi level can be too high.", "These states are calculated without spin–orbit coupling, which would split Pt 5d and Ta 5d."], "structure": {"cell": {"a": 4.545, "b": 2.936, "c": 10.293}, "sites": [["Sc", "2a", 0, 0, 0], ["Ta", "2b", 0.5, 0, 0.2941], ["Pt", "2a", 0, 0, 0.7359], ["Pt", "2b", 0.5, 0, 0.5537]], "relaxed_in": "r²SCAN", "starting_structure": "a calculated one from the Alexandria database"}, "values": {"filled_shells": {"Sc 3d": {"electrons_per_atom": 1.9, "centre_eV": -2.83, "lower_mark_eV": -5.7, "upper_mark_eV": -0.3}, "Ta 5d": {"electrons_per_atom": 4.0, "centre_eV": -2.72, "lower_mark_eV": -5.8, "upper_mark_eV": -0.4}, "Pt 5d": {"electrons_per_atom": 8.9, "centre_eV": -4.18, "lower_mark_eV": -5.7, "upper_mark_eV": -2.5}}, "states_at_the_fermi_level_per_eV_per_atom": 0.63, "mean_states_per_eV_per_atom_in_ranges_from_the_fermi_level": {"−1.5 to 0 eV": 0.62, "−0.3 to 0 eV": 0.64, "0 to 0.3 eV": 0.58, "0 to 1.5 eV": 0.75}, "shares_at_the_fermi_level_percent": {"Ta 5d": 38, "Sc 3d": 23, "Pt 5d": 15, "the rest": 24}, "states_at_the_fermi_level_per_eV_per_atom_of_its_element": {"Sc 3d": 0.58, "Ta 5d": 0.98, "Pt 5d": 0.19}}, "ground_state": {"method": "r²SCAN", "program": "our DFT code", "energy_above_hull_meV_per_atom": 64, "magnetic_order": "none"}, "notes_on_the_results": {"notes": ["Within 1.5 eV of the Fermi level the density of states, per eV and atom and averaged over about 0.1 eV, is highest (1.40) at +1.45 eV. Within 1.5 eV of the Fermi level it is lowest (0.30) at +0.45 eV.", "The remaining notes are on the crystal's structure and ground state.", "The crystal's relaxation began in space group Pm with 4 atoms in the primitive cell, and ended within 0.03 Å of the higher symmetry of space group Amm2."]}, "run_times": {"this_property": ["Our DFT code, r²SCAN single point with density of states (4 atoms, 728 k-points, 4,485-point k-mesh for the density of states): 39 s on 16 vCPUs (AMD EPYC)."]}}